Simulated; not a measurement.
{"title": "Selective deposition: CoCp(CO)₂ [dicarbonyl(cyclopentadienyl)cobalt] on a layer of the inhibitor AcOH [acetic acid] on amorphous SiO₂ with 4.1 OH per nm²", "layer": {"each_molecule_binds_by": "AcOH + OH* → C₂H₃O₂* + H₂O", "molecules_in_the_full_cell": 5, "molecules_per_nm2": 3.4, "note": "The layer is taken as given here, whether or not it would form and last at a process's temperature."}, "notation": "A star marks what is bound to the surface, and an inhibitor's group is written as its formula in square brackets.", "series": [{"series": "Selective deposition: CoCp(CO)₂ [dicarbonyl(cyclopentadienyl)cobalt] on a layer of AcOH [acetic acid] on each surface", "what_changes": "the surface"}, {"series": "Selective deposition: each precursor on a layer of AcOH [acetic acid] on amorphous SiO₂ with 4.1 OH per nm²", "what_changes": "the precursor"}, {"series": "Selective deposition: CoCp(CO)₂ [dicarbonyl(cyclopentadienyl)cobalt] on a layer of each inhibitor on amorphous SiO₂ with 4.1 OH per nm²", "what_changes": "the inhibitor"}], "method": {"slab": "The slab was cut from a glass that the learned potential PET-MAD-S 1.6 quenched from the melt, and that r²SCAN+rVV10 relaxed to zero stress. Its lower part is held, and the cut bonds there are capped with H or OH. That potential chose which silanols to condense, and annealed the top, and r²SCAN+rVV10 then chose among several forms. Learned potentials proposed the layer's packing. For this record DFT relaxed all but the 34 held atoms of the slab's 126 (Si₂₉C₁₀H₂₂O₆₅), in a periodic cell of 12.05 by 12.04 Å at 91° (1.45 nm²) that is 30 Å high. Those atoms and that height are the full layer's.", "dft": "Plane-wave PAW DFT, with a cutoff of 540 eV (around which the plane waves fade out), the Γ point alone, Gaussian smearing of 0.01 eV and a dipole correction. Each gas is one molecule in a box, at the same cutoff. Structures were converged on r²SCAN+rVV10's own forces, to 0.05 eV/Å, or at worst 0.1, unless a doubt says otherwise, by our optimiser, in which a learned potential only chooses the next point. Each energy is then a single point with a search for lower electronic states, magnetic ones included. The values in HSE06-D3(BJ), optB88-vdW, rev-vdW-DF2 and ωB97M-V are such single points on r²SCAN+rVV10's structures, and not those methods' own minima or saddles.", "search": "The structures were proposed by the potential PET-MAD (PET-MAD-S 1.6, learned from r²SCAN without spin), with D3(BJ) added. For binding, the whole precursor was dropped on the layer from up to 32 starts, and the lowest were briefly annealed with the layer. A reaction's own start counts as bound too, unless the potential's way in to it has a hump that would hinder it. A lower start behind such a hump is noted, or listed as a reaction if it binds by over 1.8 eV. Each search's energies count from the lowest, in DFT, of a few forms of the layer alone, among them any lower one that it had itself made. These reactions were searched, unless a note says otherwise: the sort that is fastest on the clean face and up to two others, at the roomiest places that the layer leaves, and the likeliest of a few sorts of attack on the inhibitor. For each, the precursor was lowered into the layer from up to 32 starts, held with its bonds half made, and annealed. The lowest structures were climbed to saddles, or scanned along those bonds. Where the top was low, the precursor was also drawn back out by stages, to look for a higher point on its way in. DFT then converged the best path's top and its products, but didn't follow the path between them. A saddle has a negative curvature in DFT along the reacting bonds, and may have soft unstable motions besides. Where none was reached, the top is a structure that springs held, without the springs' energy, which can lie above or below the true saddle. Where the way in has a top too, the values are for the one whose free energy at 500 K is estimated to be higher, and each rate takes whichever is higher by its own method and temperature. A second learned potential also annealed some of the best structures, and its structure is used where DFT found that clearly lower. A lower pose or path, or another reaction altogether, may exist.", "warnings": "The optimiser's points go through the program's interface for dynamics, which can warn of a trajectory's energy whenever the search jumps to an unrelated structure. A real change of electronic state at a given structure shows against its single point, and is then listed as a doubt.", "states": "All of these are r²SCAN+rVV10's, unless a key names another method. An atom's number is its place in the cell, and a bonded neighbour is any atom within about 1.3 times the sum of the covalent radii, which at a saddle can be a mere contact. Energies count from the surface before the step, with any arriving gas far away. Atoms' moments are Hirshfeld's. A slab's gap and edges are those of the whole thin slab at its k-points, surface states and underside included, so they aren't the material's own. The dipole is the whole cell's, and is positive where its positive end is on top. The room above a site is the mean distance to the inhibitors' nearest heavy atom from points 1.5, 3 and 4.5 Å above it, each counted up to 6 Å. Positions are those of the precursor and the atoms that hold it, with the vacuum along +z.", "rates": "Rates are by transition-state theory, from each named method's energies on r²SCAN+rVV10's structures, with a value for each temperature. The spread is the range of the methods' logarithms. rev-vdW-DF2 and optB88-vdW are close kin, so their agreement shows little. Gases are ideal, with their translation, rigid rotation, symmetry number and spin. Estimated vibrations come from a rule of ours, which turns a gas's rigid motions into soft vibrations and is fitted to calculated ones, so their prefactors are only typical ones. On 919 calculated states, most of them outside that fit, it misses the free energy's thermal part by 12% on average (about 13-fold in a rate at 280 °C), and by far more with bulky ligands, so it's shifted to match a like calculated state where there is one. For a bulky precursor that is bonded or reacting on an insulator's layer, that shift instead comes from fits of ours to how tightly its structure is held, made on about 4,000 calculated states. With each face left out in turn, they miss those states' thermal part by 5% on average (about threefold in a rate at 250 °C). They're less sure in the most crowded states, and at a top that is no saddle. Every site is taken to cover 0.2 nm², to match the calculated one, to ignore its neighbours and to trap each molecule that strikes it while it's empty. Desorption follows from that by detailed balance. “At once” marks a constant over kT/h, about 10¹³ s⁻¹, where this theory fails and no spread is given. A reaction's rate is how fast an unreacted site is converted for good, if that were its only reaction. A product can fall back until its by-product leaves, or until a further step uses it up, which is assumed to take a second. Only the time that a site spends unreacted is counted, so a rate can exceed that step's. The rate includes the wait for a molecule, so it can't exceed the collisions, and methods that all reach that limit may still differ on the barrier. Tunnelling, other conformers and a weakly bound molecule's free gliding are left out, so the spread isn't the whole error. These are single steps on an ideal face, and not rates of growth."}, "known_errors": ["This method's transition states missed our check against measurements: r²SCAN+rVV10 put 18 of 19, mostly of small molecules on silicon and metals, lower against the gas than experiments do, and was off by 0.38 eV on average (76% of their mean size, or 3.7 decades in a rate at 250 °C), and rev-vdW-DF2 by 0.30 eV (59%). A second check judged r²SCAN+rVV10's mean errors by pass marks that we fixed beforehand. Its measurements are mostly of small molecules, and its desorptions mostly of weakly bound ones, near 200 K. The 55 free-energy barriers to desorption from metals were 22% off, mostly too high, which passes, but is no better than guessing one value for all (rev-vdW-DF2 was 30% off, mostly too low, and misses). Without Au and Ag r²SCAN+rVV10's error is 32%, which would miss. The 31 on bare oxides and graphite were 18% off, which passes (rev-vdW-DF2 was 29% off, and misses). The 20 prefactors of desorption were 1.5 decades off, mostly too high, which only just passes, but is no better than guessing one value for all. The 16 free-energy barriers to a first reaction on metals were 26% off, mostly too low, which misses (rev-vdW-DF2 was 26% off, mostly too low, and misses). The 14 free-energy barriers to a layer's decomposition on metals were 51% off, mostly too high, which misses, and is no better than guessing one value for all (rev-vdW-DF2 was 50% off, and misses). The worst was four times too high, in a perfect layer that left its fragments no free site, and 3 more layers gave no value. The 10 chances that a precursor reacts at a collision were 4.2 decades off, too high in 8, which misses, and is no better than guessing one value for all (rev-vdW-DF2 was 4.0 decades off, too high in 8, and misses). About half of those references are our estimates from the dose that saturates a face, whereas the calculation is for its best site. The 12 chances that H₂ or CH₄ reacts at a collision with a metal were 1.6 decades off, too high in 12, which passes (rev-vdW-DF2 was 1.0 decades off, too high in 10, and passes). The 43 full layers' densities were 27% off, which misses. On metals the outcome was right for 42 of 43 molecules that react on heating, and 18 of 27 that leave whole, which misses. Another 5 of its slowest cases hadn't ended. No rate was checked for a precursor of Mo, Ru or Hf, on a native oxide, or for any precursor on a layer.", "The layer is one packing in a small periodic cell, on an ideal slab, and a missing molecule repeats in every cell. A real layer has a range of gaps, and boundaries and dirt, and can spread aside to make room. A co-reactant can also change it, as by hydrolysing a silane's remaining ligands. So these numbers don't say whether a real film grows. No barrier in a layer has been checked against a measurement.", "Forty cases on layers were searched again, from another seed and with twice the effort. In r²SCAN+rVV10, 76 bound states moved by 0.06 eV on average (5% of the binding), and three were lower by 0.2 to 0.9 eV. 126 reactions' tops moved by 0.15 eV (13% of their mean distance from the gas's level): 12 were lower by 0.2 to 1.3 eV, and 14 higher by 0.2 to 1.0. So the fastest rate at 250 °C moved over a hundredfold on 17 of 75 faces. Both searches share their potentials and their rules for sites, and can miss the same path.", "Outside the rates, energies are electronic ones, extrapolated to no smearing, with no zero-point, thermal or entropy terms and no spin–orbit coupling. They hold for this slab and coverage, and the slab's size wasn't varied for this case.", "These are calculated steps on ideal slabs, and no forecast of whether or where a film grows, even where the methods agree. A rule that we built on such steps called 22 of 50 published cases of selective deposition rightly (44%), where always saying “no selectivity” gets 25.", "The SiO₂ slab isn't in its lowest form. The values here count from the slab as it was prepared, unless they say otherwise."], "doubts": ["This is one patch of 1.5 nm² of one glass, whose sites differ from each other and from other patches'. It has strained small rings, and hollows about 5 Å deep."], "on_the_full_layer": {"the_layer_alone": {"room_above_the_roomiest_site_Å": 3.6, "gap_eV": {"r²SCAN+rVV10": 5.3, "HSE06-D3(BJ)": 6.63}, "band_edges_from_the_vacuum_eV": {"r²SCAN+rVV10": {"highest_filled": -6.75, "lowest_empty": -1.45}, "HSE06-D3(BJ)": {"highest_filled": -7.69, "lowest_empty": -1.06}}, "dipole_e_Å": -0.03}, "binding": {"value": {"quantity": "adsorption energy of the whole precursor, which is negative where it binds", "eV": {"r²SCAN+rVV10": -0.69, "HSE06-D3(BJ)": -0.66, "optB88-vdW": -0.82, "rev-vdW-DF2": -0.56, "ωB97M-V": -0.72}, "agreement": "The slab's 5 methods with dispersion agree on the sign, and span 0.26 eV, or 38% of r²SCAN+rVV10's value."}, "held_by": "no bond or hydrogen bond, going by distances", "shortest_distances_Å": {"its O to an inhibitor's C": 2.85}, "height_of_its_Co_above_the_undisturbed_layer's_highest_heavy_atom_Å": -0.3, "bader_charge_of_the_bound_molecule_e": 0.01}, "reactions": [{"sort": "exchange of its C₅H₅ with the face's O–H", "equation": "O–H* + CoCp(CO)₂ → O–Co(CO)₂* + CpH"}, {"sort": "loss of its CO to the gas", "equation": "CoCp(CO)₂ → Co(C₅H₅)(CO)* + CO"}, {"sort": "an attack at a lone pair of the inhibitor's O", "equation": "[C₂H₃O₂]* + CoCp(CO)₂ → [C₂H₃O₂]Co(C₅H₅)(CO)* + CO", "outcome": "DFT converged a saddle. On the way in between the inhibitors, the potential found no hump that lay above both its own top of the reaction and a level 1.1 eV under the gas.", "doubts": ["Some of these results are doubtful; see the notes after them."], "values": [{"quantity": "energy of the saddle, from the layer and the gas apart", "eV": {"r²SCAN+rVV10": 1.26, "HSE06-D3(BJ)": 1.16, "optB88-vdW": 1.09, "rev-vdW-DF2": 1.38, "ωB97M-V": 0.98}, "agreement": "The slab's 5 methods with dispersion agree on the sign, and span 0.40 eV, or 32% of r²SCAN+rVV10's value."}, {"quantity": "barrier, from the bound precursor to the saddle", "eV": {"r²SCAN+rVV10": 1.95, "HSE06-D3(BJ)": 1.82, "optB88-vdW": 1.91, "rev-vdW-DF2": 1.94, "ωB97M-V": 1.7}, "agreement": "The slab's 5 methods with dispersion span 0.25 eV, or 13% of r²SCAN+rVV10's value."}, {"quantity": "reaction energy with all the products on the surface, from the layer and the gas apart", "eV": {"r²SCAN+rVV10": 1.22, "HSE06-D3(BJ)": 1.11, "optB88-vdW": 1.0, "rev-vdW-DF2": 1.28, "ωB97M-V": 0.84}, "agreement": "The slab's 5 methods with dispersion agree on the sign, and span 0.44 eV, or 36% of r²SCAN+rVV10's value."}, {"quantity": "reaction energy with its last product in the gas, from the layer and the gas apart", "eV": {"r²SCAN+rVV10": 1.58, "HSE06-D3(BJ)": 1.31, "optB88-vdW": 1.38, "rev-vdW-DF2": 1.65, "ωB97M-V": 1.04}, "agreement": "The slab's 5 methods with dispersion agree on the sign, and span 0.61 eV, or 39% of r²SCAN+rVV10's value."}], "notes": ["In HSE06-D3(BJ) the atoms' moments differ much from r²SCAN+rVV10's in the reaction's top.", "In ωB97M-V the atoms' moments differ much from r²SCAN+rVV10's in the reaction's top."], "states": [{"state": "the reaction's top", "energy_eV": 1.26, "lengths_Å": {"Co127–O123": 1.98, "Co127–C138": 2.41}, "height_of_its_Co_above_the_undisturbed_layer's_highest_heavy_atom_Å": 0.4, "bonded_neighbours_Å": {"O123": "C121 1.22, Co127 1.98", "Co127": "C140 1.72, C131 2.05, C130 2.10, C132 2.15, C128 2.16, C129 2.16, O123 1.98", "C138": "O139 1.15"}, "bader_charges_e": {"O123": -1.23, "Co127": 0.83, "C138": 1.01}, "moments_muB": {"cell": 0.0, "Co127": 0.16}, "gap_eV": {"r²SCAN+rVV10": 1.33, "HSE06-D3(BJ)": 2.04}, "dipole_e_Å": -0.17}, {"state": "the products on the surface", "energy_eV": 1.22, "lengths_Å": {"Co127–O123": 1.91, "Co127–C138": 2.91}, "height_of_its_Co_above_the_undisturbed_layer's_highest_heavy_atom_Å": 0.4, "bonded_neighbours_Å": {"O123": "C121 1.23, Co127 1.91", "Co127": "C140 1.70, C131 2.01, C130 2.05, C128 2.10, C132 2.11, C129 2.13, O123 1.91", "C138": "O139 1.14"}, "bader_charges_e": {"O123": -1.22, "Co127": 0.78, "C138": 1.12}, "gap_eV": {"r²SCAN+rVV10": 1.81, "HSE06-D3(BJ)": 3.14}, "dipole_e_Å": -0.12}, {"state": "the surface without what leaves", "energy_eV": 1.58, "lengths_Å": {"Co127–O123": 1.96}, "height_of_its_Co_above_the_undisturbed_layer's_highest_heavy_atom_Å": -0.4, "bonded_neighbours_Å": {"O123": "C121 1.22, Co127 1.96", "Co127": "C140 1.70, C131 2.00, C132 2.06, C129 2.11, C128 2.11, C130 2.12, O123 1.96"}, "bader_charges_e": {"O123": -1.26, "Co127": 0.77}, "gap_eV": {"r²SCAN+rVV10": 1.64, "HSE06-D3(BJ)": 3.16}, "dipole_e_Å": -0.03}], "positions_Å": {"the reaction's top": "C121 7.47 10.32 16.13; O123 6.68 10.78 16.95; Co127 6.50 10.80 18.92; C128 6.90 8.69 19.16; C129 7.86 9.44 19.90; C130 7.16 10.24 20.83; C131 5.76 9.98 20.65; C132 5.61 8.98 19.64; H133 7.11 8.03 18.33; H134 8.93 9.41 19.77; H135 7.59 10.94 21.54; H136 4.96 10.44 21.21; H137 4.68 8.58 19.27; C138 8.43 12.23 18.70; O139 8.79 12.89 19.57; C140 5.47 12.17 18.95; O141 4.72 13.05 19.03"}, "notes_on_the_results": {"doubts": ["Its saddle wasn't followed down to the reactants and the products."]}}], "rates": {"celsius": [150, 250, 350], "gas_pressure_Pa": 10, "log10_collisions_with_a_site_per_second": [4.3, 4.2, 4.2], "the_whole_molecule": {"vibrations": "estimated", "entropy_of_adsorption_J_per_mol_K_at_250_C_and_1_bar": -175, "desorption": {"log10_prefactor_per_second_at_250_C": 17.2, "arrhenius_activation_energy_eV_at_250_C": {"r²SCAN+rVV10": 0.58, "rev-vdW-DF2": 0.44, "optB88-vdW": 0.71, "HSE06-D3(BJ)": 0.55, "ωB97M-V": 0.61}, "log10_rate_constant_per_second": {"r²SCAN+rVV10": [10.3, 11.6, 12.5], "rev-vdW-DF2": [11.9, 12.9, "at once"], "optB88-vdW": [8.7, 10.4, 11.4], "HSE06-D3(BJ)": [10.6, 11.9, 12.7], "ωB97M-V": [9.9, 11.3, 12.2], "spread": [3.2, 2.5, null]}}, "log10_share_of_sites_taken_if_it_did_not_react": {"r²SCAN+rVV10": [-6.0, -7.4, -8.3], "rev-vdW-DF2": [-7.6, -8.7, -9.4], "optB88-vdW": [-4.4, -6.1, -7.2], "HSE06-D3(BJ)": [-6.3, -7.7, -8.5], "ωB97M-V": [-5.6, -7.1, -8.0], "spread": [3.2, 2.6, 2.2]}}, "reactions": [{"equation": "O–H* + CoCp(CO)₂ → O–Co(CO)₂* + CpH"}, {"equation": "CoCp(CO)₂ → Co(C₅H₅)(CO)* + CO"}, {"equation": "[C₂H₃O₂]* + CoCp(CO)₂ → [C₂H₃O₂]Co(C₅H₅)(CO)* + CO, where the inhibitor's group is in square brackets", "vibrations": "estimated", "over_its_transition_state_from_the_bound_molecule": {"log10_prefactor_per_second_at_250_C": 12.6, "arrhenius_activation_energy_eV_at_250_C": {"r²SCAN+rVV10": 1.91, "rev-vdW-DF2": 1.9, "optB88-vdW": 1.87, "HSE06-D3(BJ)": 1.78, "ωB97M-V": 1.66}, "log10_rate_constant_per_second": {"r²SCAN+rVV10": [-10.1, -5.8, -2.8], "rev-vdW-DF2": [-9.9, -5.6, -2.7], "optB88-vdW": [-9.7, -5.4, -2.5], "HSE06-D3(BJ)": [-8.5, -4.5, -1.7], "ωB97M-V": [-7.2, -3.4, -0.8], "spread": [2.9, 2.4, 2.0]}}, "log10_reverse_rate_constant_per_second": {"r²SCAN+rVV10": [12.2, 12.2, 12.3], "rev-vdW-DF2": [11.5, 11.7, 11.8], "optB88-vdW": [11.6, 11.7, 11.9], "HSE06-D3(BJ)": [12.1, 12.2, 12.2], "ωB97M-V": [10.9, 11.2, 11.4], "spread": [1.3, 1.0, 0.9]}, "desorption_of_its_by_product": {"log10_prefactor_per_second_at_250_C": 15.5, "arrhenius_activation_energy_eV_at_250_C": {"r²SCAN+rVV10": 0.27, "rev-vdW-DF2": 0.27, "optB88-vdW": 0.29}, "log10_rate_constant_per_second": {"r²SCAN+rVV10": [12.2, 12.9, "at once"], "rev-vdW-DF2": [12.2, 12.9, "at once"], "optB88-vdW": [12.0, 12.7, "at once"], "HSE06-D3(BJ)": ["at once", "at once", "at once"], "ωB97M-V": ["at once", "at once", "at once"]}}, "log10_chance_that_a_colliding_molecule_reacts_before_it_leaves": {"r²SCAN+rVV10": [-20.7, -17.5, -15.4], "rev-vdW-DF2": [-21.9, -18.6, -16.3], "optB88-vdW": [-18.5, -15.8, -14.0], "HSE06-D3(BJ)": [-19.1, -16.4, -14.5], "ωB97M-V": [-17.1, -14.7, -13.1], "spread": [4.8, 3.9, 3.2]}, "log10_rate_per_site_per_second_if_it_were_the_only_reaction": {"r²SCAN+rVV10": [-16.4, -13.3, -11.2], "rev-vdW-DF2": [-17.6, -14.3, -12.1], "optB88-vdW": [-14.3, -11.6, -9.8], "HSE06-D3(BJ)": [-14.9, -12.2, -10.3], "ωB97M-V": [-12.8, -10.5, -8.9], "spread": [4.8, 3.8, 3.2]}}]}}, "on_the_layer_with_one_molecule_missing": {"the_layer_alone": {"room_above_the_roomiest_site_Å": 5.2, "gap_eV": {"r²SCAN+rVV10": 5.16, "HSE06-D3(BJ)": 6.57}, "band_edges_from_the_vacuum_eV": {"r²SCAN+rVV10": {"highest_filled": -7.01, "lowest_empty": -1.85}, "HSE06-D3(BJ)": {"highest_filled": -7.95, "lowest_empty": -1.38}}, "dipole_e_Å": -0.27}, "binding": {"value": {"quantity": "adsorption energy of the whole precursor, which is negative where it binds", "eV": {"r²SCAN+rVV10": -0.69, "HSE06-D3(BJ)": -0.68, "optB88-vdW": -0.81, "rev-vdW-DF2": -0.61}, "agreement": "The slab's 4 methods with dispersion agree on the sign, and span 0.20 eV, or 29% of r²SCAN+rVV10's value."}, "held_by": "no bond or hydrogen bond, going by distances", "shortest_distances_Å": {"its Co to an inhibitor's H": 2.76}, "height_of_its_Co_above_the_undisturbed_layer's_highest_heavy_atom_Å": 0.2, "bader_charge_of_the_bound_molecule_e": 0.02}, "reactions": [{"sort": "exchange of its C₅H₅ with the face's O–H", "equation": "O–H* + CoCp(CO)₂ → O–Co(CO)₂* + CpH"}, {"sort": "loss of its CO to the gas", "equation": "CoCp(CO)₂ → Co(C₅H₅)(CO)* + CO", "outcome": "Its products lie above any top that was found, so it rises to them.", "values": [{"quantity": "reaction energy with all the products on the surface, from the layer and the gas apart", "eV": {"r²SCAN+rVV10": 1.41, "HSE06-D3(BJ)": 1.16, "optB88-vdW": 1.17, "rev-vdW-DF2": 1.51}, "agreement": "The slab's 4 methods with dispersion agree on the sign, and span 0.35 eV, or 25% of r²SCAN+rVV10's value."}, {"quantity": "reaction energy with its last product in the gas, from the layer and the gas apart", "eV": {"r²SCAN+rVV10": 1.6, "HSE06-D3(BJ)": 1.38, "optB88-vdW": 1.42, "rev-vdW-DF2": 1.69}, "agreement": "The slab's 4 methods with dispersion agree on the sign, and span 0.31 eV, or 19% of r²SCAN+rVV10's value."}], "states": [{"state": "the products on the surface", "energy_eV": 1.41, "lengths_Å": {"Co122–O90": 2.0, "Co122–C135": 5.07}, "height_of_its_Co_above_the_undisturbed_layer's_highest_heavy_atom_Å": -1.9, "bonded_neighbours_Å": {"O90": "H91 0.98, Si71 1.63, Co122 2.00", "Co122": "C133 1.69, C126 2.02, C127 2.03, C124 2.09, C125 2.11, C123 2.12, O90 2.00", "C135": "O136 1.13"}, "bader_charges_e": {"O90": -1.46, "Co122": 0.69, "C135": 1.21}, "gap_eV": {"r²SCAN+rVV10": 1.62, "HSE06-D3(BJ)": 2.9}, "dipole_e_Å": -0.35}, {"state": "the surface without what leaves", "energy_eV": 1.6, "lengths_Å": {"Co122–O90": 2.0}, "height_of_its_Co_above_the_undisturbed_layer's_highest_heavy_atom_Å": -1.9, "bonded_neighbours_Å": {"O90": "H91 0.98, Si71 1.63, Co122 2.00", "Co122": "C133 1.69, C126 2.02, C127 2.03, C124 2.09, C125 2.11, C123 2.12, O90 2.00"}, "bader_charges_e": {"O90": -1.46, "Co122": 0.69}, "gap_eV": {"r²SCAN+rVV10": 1.63, "HSE06-D3(BJ)": 2.9}, "dipole_e_Å": -0.34}]}, {"sort": "an attack at a lone pair of the inhibitor's O", "equation": "[C₂H₃O₂]* + CoCp(CO)₂ → [C₂H₃O₂]Co(C₅H₅)(CO)* + CO", "outcome": "DFT converged a saddle. On the way in between the inhibitors, the potential found no hump that lay above both its own top of the reaction and a level 1.1 eV under the gas.", "doubts": ["Some of these results are doubtful; see the notes after them."], "values": [{"quantity": "energy of the saddle, from the layer and the gas apart", "eV": {"r²SCAN+rVV10": 1.24, "HSE06-D3(BJ)": 1.02, "optB88-vdW": 1.06, "rev-vdW-DF2": 1.38}, "agreement": "The slab's 4 methods with dispersion agree on the sign, and span 0.36 eV, or 29% of r²SCAN+rVV10's value."}, {"quantity": "barrier, from the bound precursor to the saddle", "eV": {"r²SCAN+rVV10": 1.93, "HSE06-D3(BJ)": 1.69, "optB88-vdW": 1.88, "rev-vdW-DF2": 2.0}, "agreement": "The slab's 4 methods with dispersion span 0.31 eV, or 16% of r²SCAN+rVV10's value."}, {"quantity": "reaction energy with all the products on the surface, from the layer and the gas apart", "eV": {"r²SCAN+rVV10": 0.98, "HSE06-D3(BJ)": 0.86, "optB88-vdW": 0.69, "rev-vdW-DF2": 1.03}, "agreement": "The slab's 4 methods with dispersion agree on the sign, and span 0.34 eV, or 35% of r²SCAN+rVV10's value."}, {"quantity": "reaction energy with its last product in the gas, from the layer and the gas apart", "eV": {"r²SCAN+rVV10": 1.21, "HSE06-D3(BJ)": 1.11, "optB88-vdW": 1.0, "rev-vdW-DF2": 1.23}, "agreement": "The slab's 4 methods with dispersion agree on the sign, and span 0.23 eV, or 19% of r²SCAN+rVV10's value."}], "notes": ["In HSE06-D3(BJ) the atoms' moments differ much from r²SCAN+rVV10's in the reaction's top."], "states": [{"state": "the reaction's top", "energy_eV": 1.24, "lengths_Å": {"Co122–O97": 2.04, "Co122–C133": 2.42}, "height_of_its_Co_above_the_undisturbed_layer's_highest_heavy_atom_Å": -0.3, "bonded_neighbours_Å": {"O97": "C95 1.22, Co122 2.04", "Co122": "C135 1.72, C125 2.07, C124 2.11, C123 2.13, C126 2.16, C127 2.18, O97 2.04", "C133": "O134 1.15"}, "bader_charges_e": {"O97": -1.22, "Co122": 0.82, "C133": 1.02}, "moments_muB": {"cell": 0.0, "Co122": 0.19}, "gap_eV": {"r²SCAN+rVV10": 1.19, "HSE06-D3(BJ)": 2.15}, "dipole_e_Å": -0.44}, {"state": "the products on the surface", "energy_eV": 0.98, "lengths_Å": {"Co122–O97": 1.88, "Co122–C133": 6.28}, "height_of_its_Co_above_the_undisturbed_layer's_highest_heavy_atom_Å": -0.3, "bonded_neighbours_Å": {"O97": "C95 1.23, Co122 1.88", "Co122": "C135 1.70, C125 2.02, C126 2.06, C123 2.10, C124 2.11, C127 2.11, O97 1.88", "C133": "O134 1.13"}, "bader_charges_e": {"O97": -1.21, "Co122": 0.75, "C133": 1.22}, "gap_eV": {"r²SCAN+rVV10": 1.92, "HSE06-D3(BJ)": 2.92}, "dipole_e_Å": -0.39}, {"state": "the surface without what leaves", "energy_eV": 1.21, "lengths_Å": {"Co122–O97": 1.88}, "height_of_its_Co_above_the_undisturbed_layer's_highest_heavy_atom_Å": -0.3, "bonded_neighbours_Å": {"O97": "C95 1.23, Co122 1.88", "Co122": "C135 1.70, C125 2.02, C126 2.05, C123 2.09, C124 2.11, C127 2.11, O97 1.88"}, "bader_charges_e": {"O97": -1.2, "Co122": 0.75}, "gap_eV": {"r²SCAN+rVV10": 1.93, "HSE06-D3(BJ)": 2.91}, "dipole_e_Å": -0.4}], "positions_Å": {"the reaction's top": "C95 5.98 6.29 15.40; O97 5.48 7.08 16.18; Co122 5.82 7.24 18.19; C123 3.94 8.14 18.66; C124 4.51 7.56 19.82; C125 5.77 8.19 20.03; C126 5.94 9.22 19.04; C127 4.82 9.17 18.20; H128 3.01 7.86 18.20; H129 4.10 6.75 20.40; H130 6.47 7.96 20.82; H131 6.78 9.88 18.95; H132 4.67 9.77 17.31; C133 4.68 5.12 17.99; O134 4.21 4.56 18.87; C135 7.30 6.39 18.38; O136 8.30 5.84 18.55"}, "notes_on_the_results": {"doubts": ["Its saddle wasn't followed down to the reactants and the products.", "The relaxation of the surface without what leaves stopped short, with a largest force of 0.13 eV/Å, so its energy is too high."]}}], "rates": {"celsius": [150, 250, 350], "gas_pressure_Pa": 10, "log10_collisions_with_a_site_per_second": [4.3, 4.2, 4.2], "the_whole_molecule": {"vibrations": "estimated", "entropy_of_adsorption_J_per_mol_K_at_250_C_and_1_bar": -175, "desorption": {"log10_prefactor_per_second_at_250_C": 17.2, "arrhenius_activation_energy_eV_at_250_C": {"r²SCAN+rVV10": 0.58, "rev-vdW-DF2": 0.5, "optB88-vdW": 0.7, "HSE06-D3(BJ)": 0.56}, "log10_rate_constant_per_second": {"r²SCAN+rVV10": [10.3, 11.6, 12.5], "rev-vdW-DF2": [11.2, 12.4, "at once"], "optB88-vdW": [8.8, 10.4, 11.5], "HSE06-D3(BJ)": [10.5, 11.8, 12.6], "spread": [2.4, 2.0, null]}}, "log10_share_of_sites_taken_if_it_did_not_react": {"r²SCAN+rVV10": [-6.0, -7.4, -8.3], "rev-vdW-DF2": [-6.9, -8.1, -8.9], "optB88-vdW": [-4.5, -6.2, -7.3], "HSE06-D3(BJ)": [-6.2, -7.5, -8.4], "spread": [2.4, 1.9, 1.6]}}, "reactions": [{"equation": "O–H* + CoCp(CO)₂ → O–Co(CO)₂* + CpH"}, {"equation": "CoCp(CO)₂ → Co(C₅H₅)(CO)* + CO", "note": "Its energy rises all the way to its products, with no transition state.", "vibrations": "estimated", "log10_rate_per_site_per_second_if_it_were_the_only_reaction": {"r²SCAN+rVV10": [-17.4, -14.0, -11.6], "rev-vdW-DF2": [-18.6, -15.0, -12.4], "optB88-vdW": [-14.7, -11.7, -9.7], "HSE06-D3(BJ)": [-14.5, -11.6, -9.6], "spread": [4.1, 3.4, 2.8]}}, {"equation": "[C₂H₃O₂]* + CoCp(CO)₂ → [C₂H₃O₂]Co(C₅H₅)(CO)* + CO, where the inhibitor's group is in square brackets", "vibrations": "estimated", "over_its_transition_state_from_the_bound_molecule": {"log10_prefactor_per_second_at_250_C": 12.6, "arrhenius_activation_energy_eV_at_250_C": {"r²SCAN+rVV10": 1.89, "rev-vdW-DF2": 1.96, "optB88-vdW": 1.84, "HSE06-D3(BJ)": 1.65}, "log10_rate_constant_per_second": {"r²SCAN+rVV10": [-9.9, -5.6, -2.7], "rev-vdW-DF2": [-10.7, -6.3, -3.2], "optB88-vdW": [-9.3, -5.1, -2.3], "HSE06-D3(BJ)": [-7.1, -3.3, -0.8], "spread": [3.6, 3.0, 2.4]}}, "log10_reverse_rate_constant_per_second": {"r²SCAN+rVV10": [9.4, 10.0, 10.3], "rev-vdW-DF2": [8.2, 9.0, 9.5], "optB88-vdW": [8.0, 8.8, 9.4], "HSE06-D3(BJ)": [10.5, 10.8, 11.1], "spread": [2.5, 2.0, 1.7]}, "desorption_of_its_by_product": {"log10_rate_constant_per_second": {"r²SCAN+rVV10": ["at once", "at once", "at once"], "rev-vdW-DF2": ["at once", "at once", "at once"], "optB88-vdW": [12.7, "at once", "at once"], "HSE06-D3(BJ)": ["at once", "at once", "at once"]}}, "log10_chance_that_a_colliding_molecule_reacts_before_it_leaves": {"r²SCAN+rVV10": [-20.2, -17.2, -15.2], "rev-vdW-DF2": [-21.9, -18.6, -16.3], "optB88-vdW": [-18.1, -15.5, -13.8], "HSE06-D3(BJ)": [-17.5, -15.1, -13.4], "spread": [4.4, 3.5, 2.9]}, "log10_rate_per_site_per_second_if_it_were_the_only_reaction": {"r²SCAN+rVV10": [-15.9, -13.0, -11.0], "rev-vdW-DF2": [-17.6, -14.4, -12.1], "optB88-vdW": [-13.8, -11.3, -9.6], "HSE06-D3(BJ)": [-13.3, -10.9, -9.2], "spread": [4.3, 3.5, 2.9]}}]}}, "run_times": ["annealing of the layer with the learned potential PET-MAD and D3(BJ), 2 runs (121 to 126 atoms): 353 to 488 s each on 16 vCPUs (AMD EPYC).", "search for the precursor's poses on the layer with the learned potential PET-MAD and D3(BJ), 2 runs (136 to 141 atoms): 979 to 1,021 s each on 16 vCPUs (AMD EPYC).", "search for the precursor's reaction in the layer with the learned potential PET-MAD and D3(BJ), 6 runs (136 to 141 atoms): 2,083 to 2,926 s each on 16 vCPUs (AMD EPYC, Intel Xeon).", "r²SCAN+rVV10 relaxation of a molecule in the DFT code, with the learned potential PET-MAD choosing the steps, 3 runs (2 to 15 atoms): 14 to 67 s each on 8 vCPUs (AMD EPYC).", "r²SCAN+rVV10 single point of a molecule in the DFT code, with a search for lower electronic states, 3 runs (2 to 15 atoms): 18 to 53 s each on 8 vCPUs (AMD EPYC).", "r²SCAN+rVV10 relaxation, with the learned potential PET-MAD choosing the steps, 28 runs (121 to 141 atoms): 30 to 359 s each on 16 vCPUs (AMD EPYC, Intel Xeon).", "anneals by molecular dynamics, and relaxations with a learned potential, and not DFT, 8 runs (136 to 141 atoms): 124 to 230 s each on one shared H100.", "r²SCAN+rVV10 single point, with a search for lower electronic states, 25 runs (121 to 141 atoms): 59 to 1,673 s each on 16 vCPUs (AMD EPYC, Intel Xeon).", "r²SCAN+rVV10 search for a saddle in the DFT code, with the learned potential PET-MAD choosing the steps, 14 runs (136 to 141 atoms): 208 to 3,368 s each on 16 vCPUs (AMD EPYC, Intel Xeon).", "rev-vdW-DF2 single point, with a search for lower electronic states, 2 runs (121 to 126 atoms): 51 to 57 s each on 16 vCPUs (AMD EPYC).", "optB88-vdW single point, with a search for lower electronic states, 2 runs (121 to 126 atoms): 56 to 68 s each on 16 vCPUs (AMD EPYC).", "HSE06-D3(BJ) single point, with a search for lower electronic states (126 atoms): 17 s on one H100.", "ωB97M-V single point, with a search for lower electronic states (126 atoms): 32 s on one H200.", "rev-vdW-DF2 single point of a molecule in the DFT code, with a search for lower electronic states, 3 runs (2 to 15 atoms): 12 to 25 s each on 8 vCPUs (AMD EPYC).", "optB88-vdW single point of a molecule in the DFT code, with a search for lower electronic states, 3 runs (2 to 15 atoms): 10 to 26 s each on 8 vCPUs (AMD EPYC).", "HSE06-D3(BJ) single point of a molecule in the DFT code, with a search for lower electronic states (15 atoms): 11 s on one H100.", "ωB97M-V single point of a molecule in the DFT code, with a search for lower electronic states (15 atoms): 23 s on one H100.", "HSE06-D3(BJ) single point of a molecule in the DFT code, with a search for lower electronic states, 2 runs (2 to 11 atoms): 11 to 21 s each on 8 vCPUs (AMD EPYC).", "ωB97M-V single point of a molecule in the DFT code, with a search for lower electronic states, 2 runs (2 to 11 atoms): 28 to 65 s each on 8 vCPUs (AMD EPYC).", "rev-vdW-DF2 single points on 10 structures in the DFT code, with a search for lower electronic states, 2 runs (136 to 141 atoms): 1,498 to 2,980 s each on 16 vCPUs (Intel Xeon).", "optB88-vdW single points on 10 structures in the DFT code, with a search for lower electronic states, 2 runs (136 to 141 atoms): 785 to 2,052 s each on 16 vCPUs (AMD EPYC, Intel Xeon).", "HSE06-D3(BJ) single points on 10 structures in the DFT code, with a search for lower electronic states, 2 runs (136 to 141 atoms): 6,441 to 7,603 s each on 16 vCPUs (AMD EPYC).", "a run of the DFT code that needed more memory (141 atoms): 7,684 s on 16 vCPUs (Intel Xeon).", "ωB97M-V single points on 10 structures in the DFT code, with a search for lower electronic states (141 atoms): 18,918 s on 32 vCPUs (AMD EPYC).", "HSE06-D3(BJ) single point, with a search for lower electronic states (121 atoms): 15 s on one H200."]}